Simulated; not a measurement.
{"formula": "CaEuH2Cl2", "space_group": "P4mm", "property": "relaxed structure and formation energy", "method": {"name": "r²SCAN", "program": "dft", "known_error": "On oxides and halides in our tests, it missed measured formation enthalpies by 0.07 eV per atom and volumes by 1% on average. Its competing phases and elements may have used any of our builds. Put on one zero, their energies agreed within 0.13 meV per atom in nine of ten, but about one magnetic run in fifty ended in another state."}, "notes": ["A learned potential took the relaxation's first steps, and DFT finished it. No distortion of lower symmetry was looked for, except any that an order of spins or orbitals brings, so the crystal may be unstable against one.", "The hull is built from a list of measured and predicted phases of these elements, in the same method. Most of those were relaxed by a learned potential and then loosely by DFT, which in a few left the potential's cell as it was.", "The formation energy leaves out zero-point energy, which matters with so much hydrogen.", "A label such as Cl1 counts that element's sites, in the structure's order.", "Our list of phases has no other structure of this formula, so none was compared.", "r²SCAN can make the volume of a compound of divalent Eu 5% too small.", "r²SCAN can choose the wrong magnetic order, or give one to a crystal that really has none."], "caution": "Some of these results are doubtful; see the notes after them.", "values": {"formation_energy_eV_per_atom": -1.757, "energy_above_hull_meV_per_atom": 5, "cohesive_energy_eV_per_atom": 3.68, "band_gap_eV": 0.71, "gap_is_direct": false, "least_direct_gap_eV": 0.76, "density_g_per_cm3": 4.16, "volume_Å3_per_atom": 17.61, "magnetic_order": "ferromagnetic", "kind_of_order_is_decided_in_this_method": false, "net_moment_μB_per_formula_unit": 7.0, "dimensions_of_bonding": 3, "is_polar": true, "nearest_neighbours_Å": {"Ca–H": 2.36, "Eu–H": 2.41, "Ca–Cl": 2.96, "Eu–Cl": 2.98}, "neighbours": {"Ca": "4 H at 2.36 Å and 5 Cl (4 at 2.96 and 1 at 3.07 Å)", "Eu": "4 H at 2.41 Å and 5 Cl (4 at 2.98 and 1 at 3.13 Å) [1 more Cl at 3.73 Å]", "H": "2 Ca at 2.36 Å and 2 Eu at 2.41 Å", "Cl1": "4 Eu at 2.98 Å and 1 Ca at 3.07 Å", "Cl2": "4 Ca at 2.96 Å and 1 Eu at 3.13 Å"}, "shortest_distances_of_other_pairs_Å": {"Ca–Eu": 3.88, "Ca–Ca": 3.92, "Eu–Eu": 3.92}, "lowest_mixture_of_other_formulas": [{"formula": "CaHCl", "space_group": "P4/nmm", "share_of_atoms": 0.5, "formation_energy_eV_per_atom": -1.748, "structure_is_from": "the Materials Project"}, {"formula": "EuHCl", "space_group": "P4/nmm", "share_of_atoms": 0.5, "formation_energy_eV_per_atom": -1.776, "structure_is_from": "the Materials Project"}], "energy_above_that_mixture_meV_per_atom": 5}, "structure": {"cell": {"a": 3.923, "c": 6.865}, "sites": [["Ca", "1a", 0, 0, 0], ["Eu", "1b", 0.5, 0.5, 0.3952], ["H", "2c", 0.5, 0, 0.1913], ["Cl", "1a", 0, 0, 0.5531], ["Cl", "1b", 0.5, 0.5, 0.8513]], "relaxed_in": "r²SCAN", "before_relaxation": {"source": "a calculated one from the Open Quantum Materials Database", "space_group": "P4mm", "cell": {"a": 3.891, "c": 6.762}, "sites": [["Ca", "1a", 0, 0, 0], ["Eu", "1b", 0.5, 0.5, 0.3968], ["H", "2c", 0.5, 0, 0.1887], ["Cl", "1a", 0, 0, 0.5428], ["Cl", "1b", 0.5, 0.5, 0.845]]}}, "notes_on_the_results": {"notes": ["Through its 4 H and 5 Cl, Ca shares faces with 4 Ca, edges with 8 Eu, and corners with 4 Ca. Through its 4 H and 5 Cl, Eu shares faces with 4 Eu, edges with 8 Ca, and corners with 4 Eu.", "The formation energy is relative to fcc Ca, distorted bcc Eu (antiferromagnetic in r²SCAN), H₂ molecules and Cl₂ molecules.", "The magnetic order is undecided, since the lowest states are too close to rank with confidence.", "The gap depends on the order: in r²SCAN and on the same k-points, another state, with opposed spins and no net moment, has a gap that is 0.07 eV wider.", "The band gap is indirect, from X to Z. Both edges of the gap belong to the majority spin. The least direct gap within one spin lies at Z. r²SCAN puts europium's filled 4f states too high, so the real gap may be much wider than r²SCAN's."]}, "run_times": {"relaxation_and_ground_state": ["The learned potential PET-OMat, first guess at the structure, which DFT may not use (6 atoms): 7 s on 4 vCPUs (AMD EPYC).", "r²SCAN single point, 12 runs (spin-polarised): from 10 s (6 atoms, 100 k-points) to 31 s (12 atoms, 256 k-points) on 4 vCPUs (Intel Xeon), summing to 3.7 min.", "r²SCAN single point, 2 runs (24 atoms, spin-polarised): 19 s (54 k-points, light settings) and 42 s (128 k-points) on 16 vCPUs (Intel Xeon).", "r²SCAN relaxation (6 atoms, 192 k-points, spin-polarised, 5 steps): 25 s on 4 vCPUs (Intel Xeon).", "r²SCAN single point with band energies, 3 runs (6 atoms, 512 k-points, spin-polarised): from 30 s (bands at 11 k-points) to 46 s (bands at 122 k-points) on 4 vCPUs (Intel Xeon), summing to 1.8 min.", "Together these used 40 vCPU-minutes."]}}